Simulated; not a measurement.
{"formula": "RbCaPuCl6", "space_group": "P-31c", "property": "relaxed structure and formation energy", "method": {"name": "r²SCAN+rVV10", "program": "dft", "known_error": "On compounds of Pa to Cm in our tests, with or without rVV10, it missed over 50 measured formation enthalpies by 0.07 to 0.08 eV per atom and 147 volumes by 2.2% on average."}, "notes": ["A learned potential took the relaxation's first steps, and DFT finished it. No distortion of lower symmetry was looked for, except any that an order of spins or orbitals brings, so the crystal may be unstable against one.", "The values with spin–orbit coupling rest on a further run, with no atom moved and the spins started along c. All the others leave it out. With Pa to Cm we haven't tested the coupling's effect on the formation energy against measurement, and it can differ much between functionals and between programs.", "The hull is built from a list of measured and predicted phases of these elements, in the same method. Most of those were relaxed by a learned potential and then loosely by DFT, which in a few left the potential's cell as it was.", "In our tests the cohesive energies of Th to Cm missed by up to 1 eV per atom.", "The density takes Pu's mass number as 244.", "The formation energy is relative to bcc Rb, fcc Ca, distorted δ-Pu (not its usual form, antiferromagnetic in r²SCAN+rVV10, unlike the real metal) and Cl₂ molecules.", "Our list of phases has no other structure of this formula, so none was compared.", "A partly filled 5f shell has several states in r²SCAN, and a calculation can end in one that is up to 0.1 eV per atom above the lowest, with another gap and another ranking of the magnetic orders.", "The moments on plutonium are the spins alone, without the orbital moment, which opposes the spin and is usually as large or larger. The real moments on plutonium, and their order, may be quite different, or they may vanish. With five 5f electrons plutonium's real moment is about 1 μB at most, and with six it is zero, so a larger spin here doesn't mean a larger real moment.", "Plutonium has no stable isotope, so this crystal is radioactive.", "With spin–orbit coupling a gap in r²SCAN+rVV10 is usually too narrow, so it needn't be nearer the real one than the gap without.", "r²SCAN+rVV10 can choose the wrong magnetic order, or give one to a crystal that really has none."], "caution": "Some of these results are doubtful; see the notes after them.", "values": {"formation_energy_eV_per_atom": -2.542, "energy_above_hull_meV_per_atom": 50, "cohesive_energy_eV_per_atom": 4.17, "band_gap_eV": 1.12, "gap_is_direct": true, "least_direct_gap_eV": 1.12, "density_g_per_cm3": 3.24, "volume_Å3_per_atom": 33.12, "magnetic_order": "ferromagnetic", "kind_of_order_is_decided_in_this_method": false, "net_moment_μB_per_formula_unit": 5.0, "formation_energy_with_spin_orbit_eV_per_atom": -2.53, "band_gap_with_spin_orbit_eV": 0.97, "dimensions_of_bonding": 3, "is_polar": false, "nearest_neighbours_Å": {"Ca–Cl": 2.73, "Pu–Cl": 2.73, "Rb–Cl": 3.24}, "neighbours": {"Rb": "6 Cl at 3.24 Å [RbCl₆ octahedron]", "Ca": "6 Cl at 2.73 Å [CaCl₆ octahedron, angles 81 to 96°]", "Pu": "6 Cl at 2.73 Å [PuCl₆ octahedron, angles 81 to 96°]", "Cl": "1 Pu at 2.73 Å, 1 Ca at 2.73 Å and 1 Rb at 3.24 Å"}, "lowest_mixture_of_other_formulas": [{"formula": "Rb2PuCl5", "space_group": "Pnma", "share_of_atoms": 0.444, "formation_energy_eV_per_atom": -2.468, "structure_is_from": "the Materials Project"}, {"formula": "CaCl2", "space_group": "Pbca", "share_of_atoms": 0.333, "formation_energy_eV_per_atom": -2.808, "structure_is_by_analogy": true}, {"formula": "PuCl3", "space_group": "P6_3/m", "share_of_atoms": 0.222, "formation_energy_eV_per_atom": -2.514, "structure_is_from": "the Materials Project"}], "energy_above_that_mixture_meV_per_atom": 50}, "structure": {"cell": {"a": 7.188, "c": 13.325}, "sites": [["Rb", "2b", 0, 0, 0], ["Ca", "2c", "1/3", "2/3", 0.25], ["Pu", "2d", "2/3", "1/3", 0.25], ["Cl", "12i", 0, 0.3743, 0.6358]], "relaxed_in": "r²SCAN+rVV10", "before_relaxation": {"source": "a calculated one from the Alexandria database", "space_group": "P-31c", "cell": {"a": 7.258, "c": 14.138}, "sites": [["Rb", "2b", 0, 0, 0], ["Ca", "2c", "1/3", "2/3", 0.25], ["Pu", "2d", "2/3", "1/3", 0.25], ["Cl", "12i", 0.0024, 0.3729, 0.643]]}}, "notes_on_the_results": {"notes": ["Opposed spins lay about as low or lower in the rougher runs, and that order may not have been relaxed in the structure by which parallel spins then gained, so the kind of order isn't decided.", "Through its 6 Cl, Ca shares edges with 3 Pu. Through its 6 Cl, Pu shares edges with 3 Ca. That count leaves out Rb.", "The CaCl₂ in the mixture lies 10 meV per atom below a measured form, which is in space group Pnnm (COD 1011280).", "A distortion to a lower symmetry strains the crystal by up to 0.3% and shifts atoms by up to 0.03 Å, which is averaged out in the structure that is given.", "The band gap is direct, at M. Both edges of the gap belong to the majority spin. The valence bands are as high at L, to within 0.01 eV. r²SCAN puts the filled 5f levels of plutonium too high and the empty ones too low, so the real gap may be much wider than r²SCAN's, as it was by 1.5 to 2 eV in our tests of three dioxides."]}, "run_times": {"relaxation_and_ground_state": ["The learned potential PET-OMat, first guess at the structure, which DFT may not use (18 atoms): 10 s on 4 vCPUs (Intel Xeon).", "r²SCAN+rVV10 single point, 24 runs (spin-polarised): from 20 s (18 atoms, 75 k-points, light settings) to 4.2 min (36 atoms, 48 k-points, light settings) on 16 vCPUs, summing to 32 min.", "r²SCAN+rVV10 relaxation, 4 runs (spin-polarised): from 54 s (18 atoms, 75 k-points, 2 steps) to 4.9 min (18 atoms, 75 k-points, 8 steps) on 16 vCPUs, summing to 13 min.", "r²SCAN+rVV10 single point with band energies, 3 runs (18 atoms, spin-polarised): from 99 s (12 k-points, bands at 14 k-points) to 2.6 min (75 k-points, bands at 13 k-points) on 16 vCPUs, summing to 6.0 min.", "r²SCAN+rVV10+SOC single point with band energies, 2 runs (18 atoms, 12 k-points): 4.2 min (bands at 14 k-points) and 12 min (with a search for the band edges over many further k-points) on 16 vCPUs (AMD EPYC).", "Together these used 18 vCPU-hours."]}}